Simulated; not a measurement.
{"series": "NiI2* → NiI* + I*, on the clean faces of conductors", "what_changes": "the face", "about": "These values are gathered from the members' own records, and the series may have further members that aren't given here. A pair of members is compared in the methods that have both. The methods disagree on it if two put it in opposite orders, each by more than any stated margin, and it's otherwise too close to tell if one is within that margin. Signs are counted likewise. A percentage is null where the mean size is within the margin. Agreement between methods doesn't show that they're right.", "quantities": [{"quantity": "the reaction's energy, in eV", "methods_and_checks": ["Plane-wave PAW DFT. rev-vdW-DF2 made the structures and vibrations, from starts that learned potentials proposed, and r²SCAN+rVV10, optB88-vdW and RPBE are single points on those structures. optB88-vdW is close kin to rev-vdW-DF2, so their agreement shows little, and RPBE has no dispersion, so it binds large fragments too weakly. A star marks what is adsorbed. Each fragment is alone in its cell on a clean face, where a film that grows is crowded and rough. Energies are electronic, with no zero-point energy unless they say so. Against 9 binding energies of H, O and small molecules on Ru, Rh and Ir, derived from measurements, the mean absolute error was 0.33 eV (29% of the mean size) in rev-vdW-DF2, 0.49 (43%) in r²SCAN+rVV10, 0.33 (29%) in optB88-vdW and 0.29 (25%) in RPBE. In rev-vdW-DF2, all of them were too strong. RPBE's error is mostly that of NH₃ and two alkanes, which it binds too weakly or not at all. In rev-vdW-DF2, 7 differences between them of over 0.2 eV (0.61 on average) were 25% off, and 100% had the right sign. So rev-vdW-DF2 missed our pass mark (0.2 eV and 25%, with differences under 50% off and 85% right in sign). Trends between faces are barely tested. No measured case had a halogen, a precursor or a large ligand, or was on Mo or a compound. In all 26 whole reactions that were checked against tabulated enthalpies (of metal halides, carbonyls and RuO₄), all four methods put the way from the gaseous precursor to the film too far uphill, by a mean 1.6 to 1.9 eV a molecule (47% to 57% of the mean size). Their spread doesn't show this error, and how it's shared among the steps is unknown."], "members": [{"member": "Ni(111)", "rev-vdW-DF2": 0.26, "r²SCAN+rVV10": 0.22, "optB88-vdW": 0.24, "RPBE": 0.2}, {"member": "NiAl(100)", "rev-vdW-DF2": -0.15, "r²SCAN+rVV10": -0.12, "optB88-vdW": -0.17, "RPBE": -0.22}, {"member": "NiAl(110)", "rev-vdW-DF2": 0.27, "r²SCAN+rVV10": 0.25, "optB88-vdW": 0.29, "RPBE": 0.28}, {"member": "NiSi(010)", "rev-vdW-DF2": -0.19, "r²SCAN+rVV10": -0.29, "optB88-vdW": -0.13, "RPBE": -0.22}, {"member": "NiSi(111)", "rev-vdW-DF2": -0.58, "r²SCAN+rVV10": -0.71, "optB88-vdW": -0.55, "RPBE": -0.71}, {"member": "NiSi₂(111)", "rev-vdW-DF2": -0.42, "r²SCAN+rVV10": -0.58, "optB88-vdW": -0.36, "RPBE": -0.5}, {"member": "Ni₂Al₃(10-11)", "rev-vdW-DF2": -0.06, "r²SCAN+rVV10": 0.02, "optB88-vdW": -0.06, "RPBE": -0.14}, {"member": "δ-Ni₂Si(100)", "rev-vdW-DF2": -0.3, "r²SCAN+rVV10": -0.35, "optB88-vdW": -0.32, "RPBE": -0.3}], "agreement": {"margin": 0.05, "all methods but RPBE": {"on_each_member's_sign": {"agree": 7, "disagree": 0, "too_close_to_tell": 1}, "on_each_pair's_order": {"agree": 25, "disagree": 0, "too_close_to_tell": 3}}, "all methods": {"on_each_member's_sign": {"agree": 7, "disagree": 0, "too_close_to_tell": 1}, "on_each_pair's_order": {"agree": 25, "disagree": 0, "too_close_to_tell": 3}}, "r²SCAN+rVV10 against rev-vdW-DF2": {"on_each_member's_sign": {"agree": 7, "disagree": 0, "too_close_to_tell": 1}, "on_each_pair's_order": {"agree": 26, "disagree": 0, "too_close_to_tell": 2}, "mean_difference": -0.0487, "mean_absolute_difference_as_percent_of_the_mean_size": 27.4, "mean_absolute_difference_in_changes_between_members_as_percent_of_their_mean_size": 27.0}, "optB88-vdW against rev-vdW-DF2": {"on_each_member's_sign": {"agree": 8, "disagree": 0}, "on_each_pair's_order": {"agree": 25, "disagree": 0, "too_close_to_tell": 3}, "mean_difference": 0.0137, "mean_absolute_difference_as_percent_of_the_mean_size": 10.3, "mean_absolute_difference_in_changes_between_members_as_percent_of_their_mean_size": 11.2}, "RPBE against rev-vdW-DF2": {"on_each_member's_sign": {"agree": 8, "disagree": 0}, "on_each_pair's_order": {"agree": 26, "disagree": 0, "too_close_to_tell": 2}, "mean_difference": -0.055, "mean_absolute_difference_as_percent_of_the_mean_size": 20.6, "mean_absolute_difference_in_changes_between_members_as_percent_of_their_mean_size": 15.2}}}, {"quantity": "the barrier, as the rise from the reactants to the highest of them, the top and the products, in eV", "methods_and_checks": ["Plane-wave PAW DFT. rev-vdW-DF2 made the structures and vibrations, from starts that learned potentials proposed, and r²SCAN+rVV10, optB88-vdW and RPBE are single points on those structures. optB88-vdW is close kin to rev-vdW-DF2, so their agreement shows little, and RPBE has no dispersion, so it binds large fragments too weakly. A star marks what is adsorbed. Each fragment is alone in its cell on a clean face, where a film that grows is crowded and rough. Energies are electronic, with no zero-point energy unless they say so. Against 15 barriers of small molecules on Ru, Rh, Ir and NiAl, derived from measurements (three are those of functionals that match molecular beams, one of them RPBE), the mean absolute error was 0.41 eV (46% of the mean size) in rev-vdW-DF2, 0.50 (55%) in r²SCAN+rVV10, 0.35 (39%) in optB88-vdW and 0.16 (18%) in RPBE. On average rev-vdW-DF2 put the 7 from the gas 0.56 eV (77%) too low, the 5 splittings on the surface 0.29 eV (31%) too low and the 3 recombinations 0.28 eV (22%) too high. In rev-vdW-DF2, 29 differences between them of over 0.2 eV (0.87 on average) were 58% off, and 86% had the right sign. So rev-vdW-DF2 missed our pass mark (0.2 eV and 25%, with differences under 50% off and 85% right in sign). RPBE met it. Trends between faces are barely tested. No measured case had a halogen, a precursor or a large ligand, or was on Mo or a silicide. In all 26 whole reactions that were checked against tabulated enthalpies (of metal halides, carbonyls and RuO₄), all four methods put the way from the gaseous precursor to the film too far uphill, by a mean 1.6 to 1.9 eV a molecule (47% to 57% of the mean size). Their spread doesn't show this error, and how it's shared among the steps is unknown."], "members": [{"member": "Ni(111)", "note": "On a rigid slab the saddle has no imaginary mode, so its lowest one is left out of the rates.", "rev-vdW-DF2": 0.35, "r²SCAN+rVV10": 0.33, "optB88-vdW": 0.33, "RPBE": 0.31}, {"member": "NiAl(100)", "rev-vdW-DF2": 0.03, "r²SCAN+rVV10": 0.07, "optB88-vdW": 0.01, "RPBE": 0.0}, {"member": "NiAl(110)", "rev-vdW-DF2": 0.41, "r²SCAN+rVV10": 0.44, "optB88-vdW": 0.42, "RPBE": 0.47}, {"member": "NiSi(010)", "rev-vdW-DF2": 0.18, "r²SCAN+rVV10": 0.08, "optB88-vdW": 0.23, "RPBE": 0.16}, {"member": "NiSi(111)", "rev-vdW-DF2": 0.07, "r²SCAN+rVV10": 0.12, "optB88-vdW": 0.07, "RPBE": 0.05}, {"member": "NiSi₂(111)", "rev-vdW-DF2": 0.22, "r²SCAN+rVV10": 0.17, "optB88-vdW": 0.22, "RPBE": 0.19}, {"member": "Ni₂Al₃(10-11)", "rev-vdW-DF2": 0.08, "r²SCAN+rVV10": 0.18, "optB88-vdW": 0.06, "RPBE": 0.03}, {"member": "δ-Ni₂Si(100)", "note": "On the lowest proposed path DFT found no saddle, and its start relaxed straight to the products.", "rev-vdW-DF2": 0.0, "r²SCAN+rVV10": 0.0, "optB88-vdW": 0.0, "RPBE": 0.0}], "agreement": {"margin": 0.05, "all methods but RPBE": {"on_each_member's_sign": {"agree": 6, "disagree": 0, "too_close_to_tell": 2}, "on_each_pair's_order": {"agree": 18, "disagree": 1, "too_close_to_tell": 9}}, "all methods": {"on_each_member's_sign": {"agree": 4, "disagree": 0, "too_close_to_tell": 4}, "on_each_pair's_order": {"agree": 16, "disagree": 1, "too_close_to_tell": 11}}, "r²SCAN+rVV10 against rev-vdW-DF2": {"on_each_member's_sign": {"agree": 6, "disagree": 0, "too_close_to_tell": 2}, "on_each_pair's_order": {"agree": 18, "disagree": 1, "too_close_to_tell": 9}, "mean_difference": 0.00625, "mean_absolute_difference_as_percent_of_the_mean_size": 29.1, "mean_absolute_difference_in_changes_between_members_as_percent_of_their_mean_size": 42.0}, "optB88-vdW against rev-vdW-DF2": {"on_each_member's_sign": {"agree": 6, "disagree": 0, "too_close_to_tell": 2}, "on_each_pair's_order": {"agree": 23, "disagree": 0, "too_close_to_tell": 5}, "mean_difference": 0.0, "mean_absolute_difference_as_percent_of_the_mean_size": 9.0, "mean_absolute_difference_in_changes_between_members_as_percent_of_their_mean_size": 13.9}, "RPBE against rev-vdW-DF2": {"on_each_member's_sign": {"agree": 4, "disagree": 0, "too_close_to_tell": 4}, "on_each_pair's_order": {"agree": 21, "disagree": 0, "too_close_to_tell": 7}, "mean_difference": -0.0162, "mean_absolute_difference_as_percent_of_the_mean_size": 18.7, "mean_absolute_difference_in_changes_between_members_as_percent_of_their_mean_size": 20.1}}}]}